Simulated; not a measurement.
{"formula": "Ba6Rh2PtAg", "space_group": "R3", "property": "electric field gradients and quadrupole couplings", "method": {"name": "r²SCAN", "program": "dft", "known_error": "These runs use's own PAW data, which differ from the ground state's."}, "notes": ["The gradients are for atoms at rest. Vzz is the tensor's principal value of largest size. A coupling is the size of eQVzz/h, for the isotope's tabulated quadrupole moment Q (Stone, IAEA, INDC(NDS)-0833, 2021). A site's number counts its element's sites in the structure's order.", "Spin–orbit coupling is left out, which can move the gradients at and beside Pt. In our tests it moved some heavy elements' by next to nothing, and Bi's in Bi₂Se₃ by over half.", "We haven't compared a gradient at Pt with measurement, so the known error doesn't cover it."], "structure": {"cell": {"a": 7.907, "c": 21.727}, "sites": [["Ba", "9b", -0.0015, 0.3509, 0], ["Ba", "9b", 0.0555, 0.7103, 0.8283], ["Rh", "3a", 0, 0, 0.2591], ["Rh", "3a", 0, 0, 0.7548], ["Pt", "3a", 0, 0, 0.0679], ["Ag", "3a", 0, 0, 0.561]], "relaxed_in": "r²SCAN", "starting_structure": "a calculated one from the Alexandria database"}, "values": {"sites": {"Ba1": {"Vzz_1e21_V_per_m2": 6.01, "asymmetry": 0.41, "isotope": "137Ba", "quadrupole_coupling_size_MHz": 34.3, "highest_NQR_line_MHz": 17.6}, "Ba2": {"Vzz_1e21_V_per_m2": 4.79, "asymmetry": 0.19, "isotope": "137Ba", "quadrupole_coupling_size_MHz": 27.3, "highest_NQR_line_MHz": 13.7}, "Rh1": {"Vzz_1e21_V_per_m2": -0.48, "asymmetry": 0.0}, "Rh2": {"Vzz_1e21_V_per_m2": -1.71, "asymmetry": 0.0}, "Pt": {"Vzz_1e21_V_per_m2": -8.0, "asymmetry": 0.0, "Vzz_axis": "along c"}, "Ag": {"Vzz_1e21_V_per_m2": -4.54, "asymmetry": 0.0}}}, "ground_state": {"method": "r²SCAN", "program": "dft", "energy_above_hull_meV_per_atom": 77, "magnetic_order": "none", "kind_of_order_is_decided_in_this_method": false}, "notes_on_the_results": {"notes": ["By Löwdin's projections in the DFT code, Pt's d orbitals hold 9.23 electrons, and dxy + dx²−y² − (dxz + dyz)/2 − dz² is −0.01, with z along the axis of Vzz. These counts move charge from anions to cations, so they compare only between sites with like neighbours, and to about 0.03 electron. A positive imbalance makes Vzz more positive, but uneven p orbitals, which aren't counted, often outweigh it.", "The gradient at Pt is what is left of large parts that cancel.", "At Ba1, Ba2, Rh1, Rh2 and Ag, a coarser mesh of k-points may change the gradient by up to a quarter, or by 0.04 × 10²¹ V/m² where it is small."]}, "run_times": {"this_property": ["r²SCAN single point with electric field gradients (10 atoms, 11×11×11 k-mesh): 95 s on 16 vCPUs (Intel Xeon).", "r²SCAN single point with electric field gradients on a coarser k-mesh as a check (10 atoms, 448 k-points): 2.6 min on 4 vCPUs (Intel Xeon).", "r²SCAN single point (10 atoms, 245 k-points): 67 s on 16 vCPUs (Intel Xeon).", "Together these used 54 vCPU-minutes."]}}